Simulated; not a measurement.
{"formula": "LiAg5F6", "space_group": "C2/m", "property": "orbital make-up of the electronic states", "method": {"name": "r²SCAN, with Löwdin's projections of the states", "program": "our DFT code", "known_error": "In our tests on 61 crystals, our DFT code and VASP agreed within 0.05 eV on a centre and 1 point on a share nine times in ten, but another choice of orbitals often changes a share by 10 to 60% of itself, and typically moves a centre by 0.1 eV, or by 0.3 for an early metal's d and 0.7 for a metal's p."}, "notes": ["Our DFT code projects the states on free atoms' orbitals, made orthogonal by Löwdin's method, and our own script averages over energy, so counts and shares are approximate.", "A shell's centre is the mean energy of the middle 80% of its filled states, over all its element's atoms, and its marks are the means around their 10% and 90% points. Its count includes its share of the bonds, so a formally empty shell has one too.", "What a shell has below the lowest energy that is counted, as in the 2s bands of N, O and F, is left out, so its count can be short.", "Energies are from the valence-band top, and states are counted down to −12 eV. A shell may have gaps between its marks, so its centre is a mean and needn't be a level. Weight in a distant band can pull a mark far out, and the centre too.", "The shares of the highest filled and the lowest empty state are means over any states that are degenerate with them. Those within 0.3 eV can differ, since a flatter band nearby can outweigh that state.", "The remaining notes are on the crystal's structure and ground state.", "r²SCAN puts Cu's and Ag's filled d levels too high, so such a compound's gap is typically 1 to 2 eV too narrow, and can close."], "caution": "Some of these results are doubtful; see the notes after them.", "values": {"filled_shells": {"Ag 4d": {"electrons_per_atom": 9.9, "centre_eV": -1.54, "lower_mark_eV": -3.7, "upper_mark_eV": -0.5}, "F 2p": {"electrons_per_atom": 5.7, "centre_eV": -3.81, "lower_mark_eV": -5.0, "upper_mark_eV": -1.0}}, "shares_within_0.3_eV_of_the_valence_band_top_percent": {"Ag 4d": 69, "F 2p": 30, "the rest": 1}, "shares_within_0.3_eV_of_the_conduction_band_bottom_percent": {"F 2p": 9, "Ag 4d": 7, "the rest": 85}, "shares_of_the_highest_filled_state_percent": {"Ag 4d": 66, "F 2p": 33}, "shares_of_the_lowest_empty_state_percent": {"Ag 4d": 8, "F 2p": 6, "the rest": 87}}, "structure": {"cell": {"a": 6.212, "b": 9.752, "c": 5.561, "beta": 108.92}, "sites": [["Li", "2a", 0, 0, 0], ["Ag", "2d", 0, 0.5, 0.5], ["Ag", "4g", 0, 0.3485, 0], ["Ag", "4h", 0, 0.1917, 0.5], ["F", "4i", 0.1957, 0, 0.7577], ["F", "8j", 0.2122, 0.1453, 0.2139]], "relaxed_in": "r²SCAN", "starting_structure": "a calculated one from the Alexandria database"}, "ground_state": {"method": "r²SCAN", "program": "our DFT code", "energy_above_hull_meV_per_atom": 28, "magnetic_order": "none"}, "notes_on_the_results": {"notes": ["The rest of the states lies in shells that aren't named, such as most elements' outer s, or in no orbital, as between the atoms. At the conduction-band bottom it is so large that the named shells are a poor description. Most metals' empty p shells aren't projected on, so their neighbours' counts and shares take in part of that weight."]}, "run_times": {"this_property": ["Our DFT code, r²SCAN single point with density of states (12 atoms, 6×6×6 k-mesh, 11×11×11 k-mesh for the density of states): 17 s on 16 vCPUs (AMD EPYC)."]}}